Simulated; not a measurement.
{"formula": "TlMnF4", "space_group": "C2/c", "property": "lattice thermal conductivity", "of": {"temperature_K": 300}, "method": {"name": "the phonons' Boltzmann equation with three-phonon, four-phonon and isotope scattering but none by spins, and wave-like tunnelling between branches, on forces from r²SCAN+U", "program": "The DFT code, phono3py 4.13 and FourPhonon 1.3, with our own scripts for the force constants", "known_error": "In our test of r²SCAN near 300 K on 7 crystals with such strongly damped phonons, it was typically a factor of 1.4 from the measured value, and mostly too low. None of those was a metal or a magnet, or held hydrogen."}, "notes": ["The crystal is taken as perfectly ordered, and any mixing of its elements on one kind of site, as in a solid solution, would usually lower the conductivity, and greatly if their masses differ widely.", "The conductivity is a mean over directions, for the perfect lattice as it is at 0 K, whether or not that survives to this temperature.", "The force constants were fitted to the forces in 118 randomly displaced supercells, with Born charges found by perturbation theory with PBEsol+U, on the crystal as relaxed in that, with a U of 3.9 eV on Mn.", "The forces are those of the ferromagnetic state that was calculated, at 0 K. Heat that the spins carry is left out, and so is their scattering of phonons. That scattering would lower the lattice's part, above all where the spins are disordered. In our test at 300 K, MnF₂, MnO and MnTe, and NiO and Fe₂O₃ with a U, came out at 0.7 to 1.4 times their measured conductivities, but Cr₂O₃ at 3.4 times.", "The strongest bonds set the cubic forces' share, which says little of a loosely held atom.", "The carriers' medians are weighted by the heat that each mode carries, and that of the free path needn't be the product of the other two. These medians follow whichever modes still carry the heat, so more scattering can raise them.", "Branches are counted from the lowest at each wavevector.", "The phonons' mesh has 810 wavevectors, and a listed mode's share of the heat is that of all its equivalent wavevectors together. The modes nearest Γ also stand for the longer waves that the mesh misses, so their shares, and those of the lowest frequencies, depend on the mesh. The four-phonon rates are sampled at random, so the lifetime and share of a mode that is scattered mostly that way can be far off.", "Tunnelling between branches is in the conductivity, and is left out of the shares of the heat and of the medians.", "The heat capacity and the diffusivity too are the vibrations' alone.", "Wavevectors q are in the reciprocal axes of the conventional cell.", "The vibrations are calculated without spin–orbit coupling, which can shift them with such heavy atoms.", "The remaining notes are on the crystal's structure and ground state.", "In our tests on five chlorides and bromides, the gap in r²SCAN with a U was up to 1.5 eV too narrow. We have tested no fluoride, whose gap may be several eV too narrow.", "r²SCAN+U can choose the wrong magnetic order, or give one to a crystal that really has none."], "caution": "Some of these results are doubtful; see the notes after them.", "structure": {"cell": {"a": 13.368, "b": 5.402, "c": 5.414, "beta": 111.93}, "sites": [["Tl", "4e", 0, 0.229, 0.25], ["Mn", "4c", 0.25, 0.25, 0], ["F", "8f", 0.1098, 0.3537, 0.9089], ["F", "8f", 0.2082, 0.0686, 0.6826]], "relaxed_in": "r²SCAN+U (U = 1.7 eV on Mn)", "starting_structure": "a calculated one from the Materials Project"}, "values": {"conductivity_W_per_m_K": 0.86, "conductivity_by_axis_W_per_m_K": {"a": 0.7, "b": 0.94, "c": 1.0}, "principal_conductivities_W_per_m_K": [0.65, 0.94, 1.0], "isotopically_pure_conductivity_W_per_m_K": 0.86, "conductivity_in_100_nm_grains_W_per_m_K": 0.82, "conductivity_by_axis_within_one_100_nm_grain_W_per_m_K": {"a": 0.65, "b": 0.91, "c": 0.96}, "frequency_below_which_heat_is_carried_in_100_nm_grains_cm-1": {"50%": 74, "90%": 525}, "percent_of_heat_by_the_lowest_three_branches_in_100_nm_grains": 36, "lattice_thermal_diffusivity_mm2_per_s": 0.36, "isochoric_heat_capacity_MJ_per_m3_K": 2.38, "heat_carriers": {"median_free_path_nm": 1.2, "median_speed_km_per_s": 1.4, "median_lifetime_ps": 0.86, "percent_of_heat_capacity_that_carries_half_the_heat": 7.1}, "frequency_below_which_heat_is_carried_cm-1": {"50%": 59, "90%": 523}, "percent_of_heat_by_frequency_cm-1": {"0 to 100": 59, "100 to 200": 13, "200 to 300": 12, "300 to 400": 2, "400 to 500": 1, "500 to 600": 8, "over 600": 5}, "percent_of_heat_by_branch": {"1": 19, "2": 12, "3": 9, "4": 5, "5": 3, "6": 2, "7 to 36": 50}, "modes_that_carry_the_most_heat": [{"branch": 3, "at": "q = (1/5, 0, 0)", "equivalent_wavevectors": 2, "frequency_cm-1": 19, "speed_km_per_s": 3.4, "lifetime_ps": 15, "percent_of_heat": 2.5}, {"branch": 1, "at": "q = (1/5, 0, −1/9)", "equivalent_wavevectors": 2, "frequency_cm-1": 8, "speed_km_per_s": 1.7, "lifetime_ps": 29, "percent_of_heat": 1.7}, {"branch": 1, "at": "q = (1/5, 0, 0)", "equivalent_wavevectors": 2, "frequency_cm-1": 7, "speed_km_per_s": 2.1, "lifetime_ps": 24, "percent_of_heat": 1.5}, {"branch": 3, "at": "q = (0, 1/9, 0)", "equivalent_wavevectors": 2, "frequency_cm-1": 19, "speed_km_per_s": 2.6, "lifetime_ps": 10.0, "percent_of_heat": 1.5}, {"branch": 1, "at": "q = (1/5, 1/9, −1/9)", "equivalent_wavevectors": 4, "frequency_cm-1": 13, "speed_km_per_s": 1.8, "lifetime_ps": 12, "percent_of_heat": 1.3}, {"branch": 2, "at": "q = (1/5, 0, −1/9)", "equivalent_wavevectors": 2, "frequency_cm-1": 17, "speed_km_per_s": 2.1, "lifetime_ps": 14, "percent_of_heat": 1.3}, {"branch": 1, "at": "q = (1/5, 1/9, 0)", "equivalent_wavevectors": 4, "frequency_cm-1": 15, "speed_km_per_s": 1.6, "lifetime_ps": 15, "percent_of_heat": 1.3}, {"branch": 3, "at": "q = (0, 0, 1/9)", "equivalent_wavevectors": 2, "frequency_cm-1": 17, "speed_km_per_s": 2.3, "lifetime_ps": 11, "percent_of_heat": 1.1}], "heat_capacity_weighted_anharmonic_linewidth_percent_of_frequency": 7.7, "cubic_forces_at_classical_thermal_displacements_percent_of_harmonic": 20, "four_phonon_percent_of_heat_carrying_phonons_scattering": 28, "tunnelling_percent_of_conductivity": 36}, "ground_state": {"method": "r²SCAN+U", "program": "dft", "energy_above_hull_meV_per_atom": 0, "magnetic_order": "ferromagnetic", "kind_of_order_is_decided_in_this_method": false}, "notes_on_the_results": {"notes": ["The direction of the lowest principal value lies 1° from the normal to b and c.", "The conductivity would be 31% higher without four-phonon scattering, and unchanged in the relaxation-time approximation.", "Our own correction for the longest sound waves, which phono3py's mesh samples poorly, gives 5% of the conductivity.", "The grains' walls are taken to scatter every phonon. The conductivity in grains includes 0.31 W/(m K) of tunnelling, which was calculated again with the walls' scattering added to the modes' widths. The values by axis within one grain include tunnelling.", "Tunnelling isn't calculated again for the mean values without four-phonon scattering and with one isotope of each element, but is held at 0.31 W/(m K).", "By the fitted force constants, the lowest optical mode at Γ is 29 cm⁻¹, moving the atoms mostly along a, with 99% of its kinetic energy on Tl; and the lowest mode of the waves that double the cell, at q = (1/2, 1/2, 1/2), is 19 cm⁻¹, with 96% of its kinetic energy on Tl. Under 40 cm⁻¹ the fit can be off by tens of cm⁻¹, and can hide a weak instability. A mode can be low because its atoms are heavy, so these shares needn't show which atom is held most loosely.", "At 300 K its phonons are strongly damped. Heat then also shifts their frequencies, which is left out, and can change the value by a third or more.", "A separate calculation of its harmonic spectrum, by frozen waves, found no imaginary mode at its own wavevectors.", "The remaining notes are on the crystal's structure and ground state.", "The magnetic order is undecided, since the lowest states are too close to rank with confidence.", "The gap depends on the order: in r²SCAN+U and on the same k-points, another state, with opposed spins and no net moment, has a gap that is 0.13 eV wider."]}, "run_times": {"this_property": ["Drawing of randomly displaced supercells: 2 s on 4 vCPUs (AMD EPYC).", "r²SCAN+U single point, 122 runs (spin-polarised): from 12 s (36 atoms, 9 k-points) to 76 s (60 atoms, 24 k-points) on 16 vCPUs (AMD EPYC), summing to 57 min.", "PBEsol+U single point, 4 runs (12 atoms, spin-polarised): from 4 s (32 k-points, light settings) to 20 s (60 k-points) on 4 vCPUs, summing to 46 s.", "PBEsol+U search for the lowest filling of the orbitals, 2 runs (12 atoms, 16 k-points, spin-polarised, light settings): 4 to 5 s each on 4 vCPUs (Intel Xeon).", "PBEsol+U relaxation, 2 runs (12 atoms, spin-polarised): 10 s (60 k-points, 8 steps) and 11 s (243 k-points, 2 steps) on 16 vCPUs (Intel Xeon).", "PBEsol+U single point with band energies (12 atoms, 243 k-points, bands at 118 k-points, spin-polarised): 34 s on 4 vCPUs (Intel Xeon 6975P-C).", "PBEsol+U single point with band energies, 2 runs (12 atoms, 243 k-points, spin-polarised): 12 s (bands at 34 k-points) and 18 s (bands at 51 k-points) on 16 vCPUs.", "PBEsol+U DFPT permittivity and Born charges with their ground state (12 atoms, 100 k-points, further k-points of its own for the field's response, spin-polarised): 33 s on 16 vCPUs (AMD EPYC).", "phono3py and FourPhonon, phonon Boltzmann transport with three-phonon scattering and randomly sampled four-phonon processes, after a fit of force constants to given forces (12 atoms, 810 three-phonon q-points): 6.0 min on 16 vCPUs (AMD EPYC).", "Together these used 17 vCPU-hours."]}}